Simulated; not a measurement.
{"material": "P6₃/mmc Zr₂InN(0001) on P-62m Pd₂Si(0001)", "family": "joints between two conductors", "design": {"substrate": "Pd2Si", "film": "Zr2InN", "fit": 1}, "method": "One abrupt interface between two stoichiometric slabs in vacuum, at 0 K, with the film strained to the substrate. Indices are on the axes of each space group's standard setting. Each crystal was relaxed beforehand in r²SCAN+rVV10 in VASP. The learned potential PET-MAD ranked its faces and endings, and with D3 chose the arrangement, and but for magnetic metals and some other magnets set the film's thinning and inner displacements and each slab's far face, which DFT holds as they are. r²SCAN+rVV10 in our DFT code (PAW, 480 eV, dipole correction) relaxed up to 6 Å on each side of the interface, and the same atoms of each slab alone, for up to three pairs of endings. The values are those of the pair with the highest work of separation less the cost of its two cuts, which is the potential's less what the bare slabs gain in DFT.", "check_against_measurements": {"summary": "The works were compared with published values for 30 pairs. The 6 pairs of solid elements, whose values rest on estimated surface energies, were 0.27 J/m² off (root mean square), but the 24 of a metal on a carbide, nitride or boride, mostly measured as liquid drops and then raised by 28% (the median by which the solid metals' calculated surface energies exceed their liquids' measured surface tensions), were 1.3 J/m² too high on average, and their differences hardly beat predicting none (1.15 against 1.26 J/m²). The work functions of 41 faces, nearly all of elements, were 0.31 eV off, and 0.11 eV too low on average. Works between other compounds, and the distance, are unchecked. About a fifth of the library was added after this comparison: most of its magnets, ordered alloys and semimetals, every crystal of over 24 atoms, and those with Pr, Nd or a noble gas.", "properties": {"work of separation": {"bar": "missed, with an error in a change of 1.18 J/m², against a bar of 0.45 and 1.44 for predicting no change", "least_change_taken_as_resolved": "1.45 J/m²"}, "contact potential": {"bar": "missed, with an error in a change of 0.41 eV, against a bar of 0.30 and 0.82 for predicting no change", "least_change_taken_as_resolved": "0.45 eV"}}}, "warnings": ["Nothing tests how far the two crystals would react in time, or whether this interface could be grown. Other faces, endings or oxygen contents can give very different values."], "substrate": {"formula": "Pd2Si", "space_group": "P-62m", "lattice_lengths_A": [6.466, 6.466, 3.492], "face": "(0001)", "cells_in_the_ending": 1, "outer_planes_before_relaxing": "Pd₃Si₂, Pd₃Si at 1.7 Å", "on_the_relaxed_bare_face": "each element's outermost atom lies at a depth of 0.0 Å for Pd and 0.3 Å for Si", "bare_work_function_eV": 4.53}, "film": {"formula": "Zr2InN", "space_group": "P6_3/mmc", "lattice_lengths_A": [3.285, 3.285, 14.876], "face": "(0001)", "cells_in_the_ending": 1, "outer_planes_before_relaxing": "Zr, N at 1.3 Å, Zr at 2.5 Å", "on_the_relaxed_bare_face": "each element's outermost atom lies at a depth of 0.0 Å for Zr, 1.3 Å for N and 5.0 Å for In", "note": "The lattice lengths are the unstrained crystal's, and the bare levels the strained film's.", "bare_work_function_eV": 4.54}, "fit": "4 cells of Zr₂InN(0001) on 1 of Pd₂Si(0001), with [2-1-10] along [11-20], in 36.2 Å² and 68 atoms; the film is strained by −1.6% and −1.6% in the plane and +1.1% along its normal", "values": {"work_of_separation_J_per_m2": 4.55, "shortest_distance_across_A": 2.74, "contact_potential_eV": 0.01}, "standard_errors": {"work_of_separation_J_per_m2": 0.07, "contact_potential_eV": 0.07}, "definitions": {"work_of_separation_J_per_m2": "The energy to part the interface into two relaxed slabs, with the film still strained.", "shortest_distance_across_A": "The shortest distance between an atom of the substrate and one of the film.", "contact_potential_eV": "The film's work function less the substrate's, on the bare faces that join.", "standard_errors": "Rough allowances for tied endings, a field in a slab, charge in r²SCAN's bands or a semimetal's gap on the k-mesh. They aren't statistical, and leave out the method's own error."}, "search": ["the learned potential PET-MAD, with D3's dispersion, relaxed 32 placings of 4 pairs of endings, and has a work of separation of 4.52 J/m² for this one", "Pd₂Si ends, before relaxing and in one cell of its face, in Pd₃Si₂, Pd₃Si at 1.7 Å", "Zr₂InN ends, before relaxing and in one cell of its face, in Zr, N at 1.3 Å, Zr at 2.5 Å"], "other_endings": ["in the same DFT with Pd₂Si ending in Pd₃Si, Pd₃Si₂ at 1.7 Å, which ranks 0.14 J/m² behind: contact potential −0.12 eV and work of separation 4.41 J/m², with a bare work function of 4.66 eV for Pd₂Si and Zr–Pd nearest across (its joined cell's furthest atom, of Si, moved 1.39 Å; less sure, for a rearranged joined cell)", "another pair of endings ties with the first, in this ranking or in the potential's alone, so its values could have come first"], "bonding": "shortest distance across 2.74 Å (Zr–Pd, the film's atom first); contacts within 1.17 times their covalent radii and 0.7 Å of both atoms' shortest: Zr–Pd 16.6 per nm² at 2.74–2.81 Å, Zr–Si 16.6 per nm² at 2.92–3.00 Å", "structure": {"cell_A": [[6.466, 0.0, 0.0], [-3.233, 5.599, 0.0], [0.0, 0.0, 40.32]], "symbols": "Pd Pd Pd Si Pd Pd Pd Si Si Pd Pd Pd Si Pd Pd Pd Si Si Pd Pd Pd Si Pd Pd Pd Si Si Pd Pd Pd Si Pd Pd Pd Si Si In Zr N Zr In Zr N Zr In Zr N Zr In Zr N Zr In Zr N Zr In Zr N Zr In Zr N Zr In Zr N Zr", "substrate_atoms": 36, "positions_from_the_learned_potential_A": [[5.23, 2.13, 6.82], [2.46, 0.0, 6.82], [2.0, 3.47, 6.83], [-0.0, 0.0, 6.7], [-2.37, 4.1, 8.47], [4.74, 0.0, 8.48], [0.86, 1.5, 8.47], [0.0, 3.73, 8.28], [3.23, 1.87, 8.28], [5.19, 2.21, 10.2], [2.55, 0.0, 10.2], [1.95, 3.39, 10.2], [-3.23, 5.6, 10.19], [4.09, 4.12, 11.91], [4.75, 0.0, 11.91], [0.86, 1.48, 11.91], [-0.0, 3.73, 11.91], [3.23, 1.87, 11.91], [-1.27, 2.2, 13.66], [2.54, 0.0, 13.66], [1.96, 3.4, 13.66], [0.0, 0.0, 13.66], [4.08, 4.11, 15.39], [4.76, 0.01, 15.39], [0.86, 1.48, 15.39], [0.0, 3.73, 15.36], [3.23, 1.87, 15.39], [-1.26, 2.23, 17.12], [-0.67, 5.57, 17.12], [1.93, 3.39, 17.12], [-3.23, 5.6, 17.1], [4.06, 4.15, 18.86], [4.8, 0.01, 18.86], [0.84, 1.43, 18.86], [0.0, 3.73, 18.84], [3.23, 1.87, 18.75], [4.84, 0.93, 33.62], [3.23, 0.01, 31.1], [3.23, 1.87, 29.85], [4.85, 0.94, 28.57], [3.23, 0.01, 26.08], [4.84, 0.93, 23.61], [3.23, 1.87, 22.37], [3.15, 0.01, 21.06], [1.61, 0.93, 33.62], [6.46, 0.01, 31.1], [-0.0, 1.87, 29.85], [1.61, 0.94, 28.57], [-0.0, 0.01, 26.08], [1.61, 0.94, 23.61], [0.03, 1.89, 22.35], [6.46, 0.0, 21.1], [3.22, 3.73, 33.62], [1.61, 2.81, 31.1], [1.61, 4.67, 29.85], [3.23, 3.74, 28.57], [1.61, 2.81, 26.08], [3.24, 3.73, 23.61], [1.58, 4.68, 22.35], [1.66, 2.87, 21.06], [-0.01, 3.73, 33.62], [4.84, 2.81, 31.1], [-1.62, 4.67, 29.85], [-0.0, 3.74, 28.57], [-1.62, 2.81, 26.08], [-0.0, 3.74, 23.61], [-1.61, 4.63, 22.35], [4.88, 2.73, 21.06]], "relaxed_positions_A": [[5.23, 2.13, 6.82], [2.46, 0.0, 6.82], [2.0, 3.47, 6.83], [-0.0, 0.0, 6.7], [-2.37, 4.1, 8.47], [4.74, 0.0, 8.48], [0.86, 1.5, 8.47], [0.0, 3.73, 8.28], [3.23, 1.87, 8.28], [5.19, 2.21, 10.2], [2.55, 0.0, 10.2], [1.95, 3.39, 10.2], [-3.23, 5.6, 10.19], [4.09, 4.12, 11.91], [4.75, 0.0, 11.91], [0.86, 1.48, 11.91], [0.0, 3.73, 11.91], [3.23, 1.87, 11.91], [-1.27, 2.2, 13.66], [2.54, 0.0, 13.66], [1.96, 3.4, 13.66], [0.0, 0.0, 13.66], [4.08, 4.11, 15.39], [4.76, 0.01, 15.39], [0.86, 1.48, 15.39], [-0.0, 3.73, 15.36], [3.23, 1.87, 15.4], [-1.24, 2.22, 17.13], [-0.69, 5.56, 17.13], [1.93, 3.42, 17.13], [-3.23, 5.6, 17.13], [4.05, 4.13, 18.92], [4.79, 0.03, 18.92], [0.86, 1.44, 18.92], [0.0, 3.73, 18.86], [3.23, 1.87, 18.77], [4.84, 0.92, 33.7], [3.23, -0.0, 31.18], [3.23, 1.87, 29.93], [4.85, 0.93, 28.64], [3.23, -0.0, 26.16], [4.84, 0.93, 23.66], [3.23, 1.86, 22.39], [3.14, 0.0, 21.1], [1.61, 0.92, 33.7], [6.46, -0.0, 31.18], [0.0, 1.87, 29.93], [1.62, 0.93, 28.64], [-0.0, -0.0, 26.16], [1.63, 0.94, 23.66], [0.03, 1.88, 22.41], [6.46, -0.0, 21.17], [3.23, 3.72, 33.7], [1.61, 2.8, 31.18], [1.62, 4.66, 29.93], [3.23, 3.73, 28.64], [1.62, 2.8, 26.16], [3.24, 3.72, 23.67], [1.59, 4.69, 22.41], [1.65, 2.87, 21.11], [-0.01, 3.72, 33.7], [4.85, 2.8, 31.18], [-1.62, 4.66, 29.93], [0.0, 3.73, 28.64], [-1.62, 2.8, 26.16], [0.0, 3.73, 23.66], [-1.62, 4.63, 22.41], [4.89, 2.73, 21.11]], "largest_force_eV_per_A": 0.012}, "run_times": ["structure search with the learned potential PET-MAD and D3 (68 atoms): 93 s on 16 vCPUs (Intel Xeon).", "r²SCAN+rVV10 relaxation of a slab in our DFT code, 5 runs (32 to 68 atoms): 43 to 369 s each on 16 vCPUs (AMD EPYC, Intel Xeon).", "r²SCAN+rVV10 single point of a slab in our DFT code, 5 runs (32 to 68 atoms): 39 to 250 s each on 16 vCPUs (AMD EPYC, Intel Xeon)."]}